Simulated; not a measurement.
{"formula": "Ba5Au2O2", "space_group": "C2/m", "property": "orbital make-up of the electronic states", "method": {"name": "r²SCAN+rVV10, with Löwdin's projections of the states", "program": "our DFT code", "known_error": "In our tests on 61 crystals, our DFT code and VASP agreed within 0.05 eV on a centre and 1 point on a share nine times in ten, but another choice of orbitals often changes a share by 10 to 60% of itself, and typically moves a centre by 0.1 eV, or by 0.3 for an early metal's d and 0.7 for a metal's p."}, "notes": ["Our DFT code projects the states on free atoms' orbitals, made orthogonal by Löwdin's method, and our own script averages over energy, so counts and shares are approximate.", "A shell's centre is the mean energy of the middle 80% of its filled states, over all its element's atoms, and its marks are the means around their 10% and 90% points. Its count includes its share of the bonds, so a formally empty shell has one too.", "What a shell has below the lowest energy that is counted, as in the 2s bands of N, O and F, is left out, so its count can be short.", "Energies are from the Fermi level, and states are counted down to −12 eV, or −17 for Ba 5p. A shell may have gaps between its marks, so its centre is a mean and needn't be a level. Weight in a distant band can pull a mark far out, and the centre too.", "Densities of states are of both spins, and are converged to about 5%, except beside narrow peaks and in dips. Those at the Fermi level are averaged over about 0.1 eV, so beside a steep edge they take in its tail.", "The rest of the states lies in shells that aren't named, such as most elements' outer s, or in no orbital, as between the atoms. Most metals' empty p shells aren't projected on, so their neighbours' counts and shares take in part of that weight.", "The empty d shell of Ba is projected on for the shares, and not for the counts.", "The d shell of Ba is wide enough to take in part of the neighbours' states, so its weight at the Fermi level can be too high.", "These states are calculated without spin–orbit coupling, which would split Au 5d and Ba 5p."], "values": {"filled_shells": {"Ba 5p": {"electrons_per_atom": 5.9, "centre_eV": -13.96, "lower_mark_eV": -14.5, "upper_mark_eV": -13.4}, "Au 5d": {"electrons_per_atom": 9.8, "centre_eV": -4.56, "lower_mark_eV": -4.7, "upper_mark_eV": -4.4}, "O 2p": {"electrons_per_atom": 5.3, "centre_eV": -3.53, "lower_mark_eV": -4.1, "upper_mark_eV": -3.1}}, "states_at_the_fermi_level_per_eV_per_atom": 0.48, "mean_states_per_eV_per_atom_in_ranges_from_the_fermi_level": {"−1.5 to 0 eV": 0.3, "−0.3 to 0 eV": 0.6, "0 to 0.3 eV": 0.54, "0 to 1.5 eV": 0.64}, "shares_at_the_fermi_level_percent": {"Ba 5d": 67, "O 2p": 2, "Au 5d": 1, "the rest": 29}, "states_at_the_fermi_level_per_eV_per_atom_of_its_element": {"Ba 5d": 0.58, "Au 5d": 0.025, "O 2p": 0.051}}, "structure": {"cell": {"a": 13.892, "b": 5.538, "c": 7.745, "beta": 111.21}, "sites": [["Ba", "2a", 0, 0, 0], ["Ba", "4i", 0.1503, 0, 0.5519], ["Ba", "4i", 0.3406, 0, 0.1114], ["Au", "4i", 0.3995, 0, 0.7115], ["O", "4i", 0.1554, 0, 0.8753]], "relaxed_in": "r²SCAN+rVV10", "starting_structure": "a calculated one from the Alexandria database"}, "ground_state": {"method": "r²SCAN+rVV10", "program": "our DFT code", "energy_above_hull_meV_per_atom": 83, "magnetic_order": "none"}, "notes_on_the_results": {"notes": ["Within 1.5 eV of the Fermi level the density of states, per eV and atom and averaged over about 0.1 eV, is highest (0.75) at +1.30 eV. Unaveraged, it is under 0.002, as in a gap or a very light band, from about −2.83 to −0.93 eV."]}, "run_times": {"this_property": ["Our DFT code, r²SCAN+rVV10 single point with density of states, 2 runs (9 atoms, 245 k-points, 1,521-point k-mesh for the density of states): 45 to 53 s each on 16 vCPUs (AMD EPYC).", "Of these, the runs added for the analysis of the shells (methods run: r²SCAN+rVV10) used 12 vCPU-minutes.", "Of these, the runs added for the analysis of the Fermi level (methods run: r²SCAN+rVV10) used 14 vCPU-minutes.", "A calculation may also rest on runs that weren't added for it."]}}